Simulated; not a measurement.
{"film": "hydrogenated amorphous silicon carbonitride (SiCN:H) with 21% H", "guest": "Pd", "method": "Plane-wave PAW DFT in our DFT code, at Γ, in fixed periodic cells with one added atom of the guest. Many starts were proposed by a learned potential, and r²SCAN found every structure here, with a cutoff of 330 eV, coarse grids and a held total spin. Energies are single points at those structures, with a free spin and the program's search for lower electronic states, in r²SCAN, r²SCAN+rVV10 and PBEsol at 570 eV, and in HSE06 and DD-PBE0 at 510 eV. (The cutoffs are smooth, and the program's warnings quote their upper ends, 10% higher.) Another method may prefer another site, spin or path than r²SCAN's. DD-PBE0 is PBE0 with 1/ε∞ of exact exchange, here 0.23. A full shell with a wide gap was tested for a magnetic state only in r²SCAN. There is no spin–orbit coupling, and no thermal or zero-point term. A cell's highest filled and lowest empty Kohn–Sham levels are given where they lie at the guest, shifted for its images, which can put them outside the gap.", "cells": "The film is modelled by 5 periodic cells, with no surface, which were chosen from 12 for a low energy and a wide gap. Each was built from chosen groups, with no dangling bond, by Wooten, Winer and Weaire's bond switching on our own rough springs, at a chosen 2.35 g/cm³, so its chemistry is assumed, and a deposited film has more defects. The learned potential PET-MAD-S 1.6 then relaxed each, with or without a brief anneal, and kept whichever of 60 or more local disturbances lowered it, and r²SCAN+rVV10 relaxed it to zero stress. This record uses 2 of them. Once relaxed, the first has one twofold N.", "check_against_measurements": "We found no measured energy of solution or charge level to check these against. Ten ions' bonds in silica, two silicate glasses and As₂Se₃ were a mean of 3.7% from those in X-ray absorption, and mostly too long, which missed our mark of 3%. The measured ions have compensating charges nearby, which these lack, and six are in a glass of another composition.", "known_errors": "Cells scatter by a median 0.14 eV, and in 10 trials another seed's first search moved the stablest energy by a mean of 0.15 eV (each about 6% of a typical one), and at worst by 0.65 eV. In cells four times as large, 9 energies at charge +1 moved by a mean of 0.02 eV (about 1%), 16 at +2 by 0.10 eV (2%), and 10 at higher charges by 0.25 eV (5%), and at worst by 0.53 eV. About a tenth of charged sites have a potential that is centred away from the guest, and can be further off. VASP's r²SCAN, at the same structures, differed from 21 energies of solution by a mean of 0.04 eV (1.5%). A search twice as hard found a site over 0.1 eV lower for 16 of 81 charges, and ended that much higher for 3. Real films have rarer and deeper sites, and other defects, than a few small cells do, and their density may differ.", "film_alone": {"atoms_in_a_cell": {"Si": 46, "N": 32, "C": 26, "H": 28}, "density_g_per_cm3": 2.51, "r²SCAN_permittivity_at_Γ_as_a_median_of_three_cells": {"static": 7.48, "optical": 4.29}, "gap_at_Γ_eV": {"r²SCAN": 3.16, "r²SCAN+rVV10": 3.14, "PBEsol": 2.68, "HSE06": 3.91, "DD-PBE0": 4.5}, "flaws_summed_over_these_cells": {"N with 2 bonds": 1, "C with 5 bonds": 1, "Si with 5 bonds": 1, "N with 4 bonds": 1}}, "definitions": "An energy of solution is that of moving one atom from its own crystal (fcc Pd, relaxed in each semilocal method on a dense mesh), or from the vacuum, to the lowest site found in a cell. Any electrons go to or from the middle of that method's gap. A real contact sets another Fermi level, and each eV higher adds the charge × 1 eV, so a negative energy needn't mean that the metal dissolves. A charge is the whole cell's, and needn't be the guest's oxidation state. Its images are corrected by Kumagai and Oba's scheme. Charges from −1 to +2 were tried. A learned potential relaxed over 100 starts in a cell, in its voids and its bonds, and at each charge r²SCAN relaxed the lowest few and some others. In cell 2 r²SCAN also started from low sites found there for Pt. In cell 1 r²SCAN also started from low sites found there for V. The guest replaces no atom, so a slow reaction with the film could end lower. A charge has values only if r²SCAN leaves no loose electron, hole or spin in the film in at least half of the cells, though the film's own bonds may take up or give a pair of electrons. A level under 0 or over the gap lies in a band. Two of the film's atoms count as bonded up to 0.33 Å over their covalent radii's sum, unless both are Si, Ge, B or P and they share two or more N, O or C neighbours. A bond is listed as broken or made only if their distance also changes by over 0.5 Å, and a metal's contacts with metals, Si or Ge aren't listed.", "stablest_charge_at_mid-gap": {"r²SCAN": "0", "r²SCAN+rVV10": "0", "PBEsol": "0", "HSE06": "0", "DD-PBE0": "0"}, "its_mean_energy_of_solution_eV": {"from_its_crystal": {"r²SCAN": -0.32, "r²SCAN+rVV10": -0.38, "PBEsol": -0.3}, "from_the_free_atom": {"r²SCAN": -4.41, "r²SCAN+rVV10": -4.82, "PBEsol": -4.74, "HSE06": -3.38, "DD-PBE0": -3.41}}, "references'_moments_μB": {"an_atom_of_its_crystal": {"r²SCAN": 0.4, "r²SCAN+rVV10": 0.4, "PBEsol": 0.2}}, "mean_charge_levels_over_the_valence_edge_eV": {"r²SCAN": {"+2/+1": 0.62, "+1/0": 0.69, "0/−1": 1.9}, "r²SCAN+rVV10": {"+2/0": 0.65, "0/−1": 1.9}, "PBEsol": {"+2/+1": 0.36, "+1/0": 0.55, "0/−1": 1.75}, "HSE06": {"+2/+1": 1.1, "+1/0": 1.38, "0/−1": 2.39}, "DD-PBE0": {"+2/+1": 1.4, "+1/0": 1.66, "0/−1": 2.68}}, "methods_agree_on": {"the_stablest_charge": true, "the_sign_from_its_crystal": true, "the_sign_from_the_free_atom": true}, "by_charge": {"−1": {"mean_from_its_crystal_eV": {"r²SCAN": 0.0, "r²SCAN+rVV10": -0.05, "PBEsol": 0.11}, "mean_from_the_free_atom_eV": {"r²SCAN": -4.09, "r²SCAN+rVV10": -4.49, "PBEsol": -4.34, "HSE06": -2.94, "DD-PBE0": -2.98}, "r²SCAN_lowest_sites": {"cell 1": {"from_its_crystal_eV": 0.38, "charge_correction_in_that_eV": 0.28, "film's_bonds_changed": {"broken": {"Si–C": 2, "Si–H": 1, "Si–N": 1, "N–H": 1}, "made": {"Si–N": 2, "H–H": 1}}, "neighbours_Å": "N 2.10, C 2.16, Si 2.25, Si 2.32", "guest's_Bader_charge_e": -0.63, "cell's_moment_μB": 1.0, "guest's_Hirshfeld_moment_μB": 0.3, "highest_filled_level": {"over_the_film's_valence_edge_eV": 1.97, "share_on_the_guest": 0.27}, "lowest_empty_level": {"over_the_film's_valence_edge_eV": 2.59, "share_on_the_guest": 0.29}, "atoms_within_3.6_Å_of_the_guest_xyz": "N -2.05 -0.15 -0.40; C 1.32 -1.14 1.27; Si 2.10 0.32 -0.74; Si 0.08 1.31 -1.91; H -0.08 1.92 1.35; Si -0.11 -2.04 1.80; Si -2.52 -1.68 0.13; N -1.22 -2.69 0.69; N -1.17 -0.96 2.66; N -1.06 0.38 -2.88; H -0.11 2.53 1.80; H 2.23 2.07 0.88; C 2.91 1.30 0.56; Si 2.20 -2.40 0.34; N 2.94 -1.27 -0.73; Si 2.76 -0.09 1.78; Si -2.71 0.49 -1.81; C 1.96 1.28 -2.39; H 1.73 -1.11 -2.67; H -2.65 1.17 1.86; C -0.56 3.09 -1.49; Si -2.78 -0.25 2.22"}, "cell 2": {"from_its_crystal_eV": -0.37, "charge_correction_in_that_eV": 0.26, "film's_bonds_changed": {"broken": {"Si–N": 1, "Si–C": 1}}, "neighbours_Å": "H 1.78, C 2.21, Si 2.32, Si 2.34", "guest's_Bader_charge_e": -0.38, "cell's_moment_μB": 1.0, "guest's_Hirshfeld_moment_μB": 0.25, "highest_filled_level": {"over_the_film's_valence_edge_eV": 1.83, "share_on_the_guest": 0.22}, "lowest_empty_level": {"over_the_film's_valence_edge_eV": 2.54, "share_on_the_guest": 0.23}, "atoms_within_3.6_Å_of_the_guest_xyz": "H -1.08 0.87 -1.11; C 1.65 -1.18 0.89; Si -1.28 -1.33 1.40; Si 2.14 -0.58 -0.74; H 0.22 0.47 2.42; H -2.10 1.32 0.81; Si -0.94 0.44 -2.59; H 1.33 2.17 1.72; H -0.40 2.20 2.14; Si 0.85 -2.86 0.96; N 0.74 0.62 -3.01; N 0.01 -3.15 -0.56; H -3.17 0.72 -0.44; N 2.00 -1.82 -1.91; N -0.86 -1.26 -2.95; N 0.86 0.42 3.21; Si 2.10 -0.59 2.60; C -3.03 1.51 0.28; H 1.37 3.04 -1.02; N -2.57 -2.36 0.63; C 3.34 0.81 -0.91; C -0.37 -2.77 2.26"}}}, "0": {"mean_from_its_crystal_eV": {"r²SCAN": -0.32, "r²SCAN+rVV10": -0.38, "PBEsol": -0.3}, "mean_from_the_free_atom_eV": {"r²SCAN": -4.41, "r²SCAN+rVV10": -4.82, "PBEsol": -4.74, "HSE06": -3.38, "DD-PBE0": -3.41}, "r²SCAN_lowest_sites": {"cell 1": {"from_its_crystal_eV": 0.05, "film's_bonds_changed": {"broken": {"Si–C": 2, "Si–H": 1, "Si–N": 1, "N–H": 1}, "made": {"Si–N": 2, "H–H": 1}}, "neighbours_Å": "N 2.02, C 2.10, Si 2.29, Si 2.40", "guest's_Bader_charge_e": -0.44, "cell's_moment_μB": 0, "highest_filled_level": {"over_the_film's_valence_edge_eV": 0.25, "share_on_the_guest": 0.15}, "lowest_empty_level": {"over_the_film's_valence_edge_eV": 1.98, "share_on_the_guest": 0.26}, "atoms_within_3.6_Å_of_the_guest_xyz": "N -1.97 0.00 -0.46; C 1.40 -1.03 1.18; Si 2.15 0.31 -0.71; Si 0.10 1.39 -1.96; H -0.06 2.02 1.39; Si -0.03 -1.98 1.80; N -1.12 -2.55 0.62; Si -2.44 -1.56 0.08; N -1.09 -0.85 2.61; N -1.01 0.46 -2.91; H -0.03 2.64 1.80; H 2.24 2.13 0.83; Si 2.28 -2.35 0.30; C 2.95 1.37 0.53; C 1.95 1.28 -2.33; Si -2.68 0.60 -1.88; N 3.03 -1.22 -0.76; Si 2.85 0.00 1.77; H -2.57 1.27 1.83; H 1.81 -1.10 -2.71; Si -2.72 -0.14 2.20; C -0.50 3.15 -1.50"}, "cell 2": {"from_its_crystal_eV": -0.68, "film's_bonds_changed": {"broken": {"Si–N": 2, "Si–C": 1, "Si–H": 1}, "made": {"N–H": 1}}, "neighbours_Å": "Si 2.37, Si 2.37, Si 2.39, C 2.40", "guest's_Bader_charge_e": -0.58, "cell's_moment_μB": 0, "highest_filled_level": {"over_the_film's_valence_edge_eV": 0.47, "share_on_the_guest": 0.2}, "lowest_empty_level": {"over_the_film's_valence_edge_eV": 1.94, "share_on_the_guest": 0.25}, "atoms_within_3.6_Å_of_the_guest_xyz": "Si 2.25 -0.66 -0.39; Si -1.13 -1.33 1.61; Si -1.04 0.20 -2.15; C 1.69 -1.18 1.22; H -2.00 1.33 1.09; H 0.32 0.49 2.74; N 0.74 0.22 -2.80; N 0.11 -3.10 -0.29; H -3.06 0.72 -0.16; H 1.43 2.14 2.01; Si 0.95 -2.88 1.26; H -0.26 2.25 2.45; C -2.94 1.50 0.57; N 2.27 -1.93 -1.54; H 1.45 3.02 -0.71; N -2.43 -2.35 0.85; N -1.63 -1.37 -2.78; C 3.37 0.78 -0.59"}}}, "+1": {"mean_from_its_crystal_eV": {"r²SCAN": 0.57, "r²SCAN+rVV10": 0.54, "PBEsol": 0.49}, "mean_from_the_free_atom_eV": {"r²SCAN": -3.52, "r²SCAN+rVV10": -3.9, "PBEsol": -3.95, "HSE06": -2.8, "DD-PBE0": -2.82}, "r²SCAN_lowest_sites": {"cell 1": {"from_its_crystal_eV": 0.73, "charge_correction_in_that_eV": 0.16, "film's_bonds_changed": {"broken": {"Si–N": 1, "Si–H": 1, "Si–C": 1}, "made": {"Si–N": 1, "Si–H": 1, "C–N": 1}}, "neighbours_Å": "H 1.66, C 2.22, Si 2.33, Si 2.40", "guest's_Bader_charge_e": -0.39, "cell's_moment_μB": 1.0, "guest's_Hirshfeld_moment_μB": 0.2, "highest_filled_level": {"over_the_film's_valence_edge_eV": 0.86, "share_on_the_guest": 0.19}, "lowest_empty_level": {"over_the_film's_valence_edge_eV": 1.63, "share_on_the_guest": 0.18}, "atoms_within_3.6_Å_of_the_guest_xyz": "H -0.80 0.14 1.45; C 0.47 -0.69 -2.06; Si 1.72 0.66 -1.42; Si -1.50 0.04 -1.87; Si 0.14 1.50 1.92; H -0.77 -2.43 -0.34; H -1.81 2.00 -0.41; C -2.51 1.28 -0.85; H -1.45 -2.23 1.50; H -3.04 0.81 -0.02; N 0.68 2.92 1.10; N -0.46 -3.18 -0.96; H -0.11 -1.40 3.10; N 1.33 0.92 3.04; H 2.14 0.44 2.67; Si 0.67 -2.58 -2.22; H 3.47 0.30 0.34; C 3.36 0.83 -0.59; H 3.17 -1.53 0.30"}, "cell 2": {"from_its_crystal_eV": 0.41, "charge_correction_in_that_eV": 0.16, "film's_bonds_changed": {"broken": {"Si–N": 2, "Si–C": 1, "Si–H": 1}, "made": {"N–H": 1}}, "neighbours_Å": "C 2.36, Si 2.38, Si 2.45, Si 2.55", "guest's_Bader_charge_e": -0.42, "cell's_moment_μB": 1.0, "guest's_Hirshfeld_moment_μB": 0.2, "lowest_empty_level": {"over_the_film's_valence_edge_eV": 0.56, "share_on_the_guest": 0.22}, "atoms_within_3.6_Å_of_the_guest_xyz": "C 1.70 -1.20 1.11; Si -1.06 -1.42 1.58; Si 2.30 -0.68 -0.49; H -1.91 1.26 1.02; Si -0.94 0.16 -2.36; H 0.37 0.46 2.67; N 0.80 0.17 -2.88; H -2.98 0.64 -0.25; N 0.17 -3.14 -0.38; C -2.83 1.44 0.46; H 1.51 2.09 1.92; H -0.18 2.21 2.37; Si 1.01 -2.95 1.17; N -2.35 -2.39 0.77; N 2.32 -1.96 -1.62; H 1.56 3.02 -0.76; N -1.55 -1.42 -2.80; C 3.44 0.73 -0.69"}}}, "+2": {"mean_from_its_crystal_eV": {"r²SCAN": 1.53, "r²SCAN+rVV10": 1.46, "PBEsol": 1.47}, "mean_from_the_free_atom_eV": {"r²SCAN": -2.56, "r²SCAN+rVV10": -2.98, "PBEsol": -2.97, "HSE06": -1.95, "DD-PBE0": -1.96}, "r²SCAN_lowest_sites": {"cell 1": {"from_its_crystal_eV": 1.14, "charge_correction_in_that_eV": 0.65, "film's_bonds_changed": {"broken": {"Si–C": 4, "Si–H": 1, "Si–N": 1}, "made": {"Si–N": 2, "Si–H": 1, "C–C": 1}}, "neighbours_Å": "C 2.16, N 2.19, Si 2.25, Si 2.32, N 2.48", "guest's_Bader_charge_e": -0.46, "cell's_moment_μB": 0, "highest_filled_level": {"over_the_film's_valence_edge_eV": -0.82, "share_on_the_guest": 0.25}, "atoms_within_3.6_Å_of_the_guest_xyz": "C 1.28 -0.69 1.60; N -2.17 0.23 0.16; Si 2.16 0.55 -0.28; Si 0.13 1.77 -1.48; N -1.00 0.62 -2.18; H -2.35 0.96 0.85; Si -0.08 -1.50 2.39; H 1.69 -0.80 -2.12; N -1.15 -2.31 1.32; Si -2.55 -1.39 0.80; Si 2.19 -2.07 0.79; C 1.97 1.59 -1.91; N 3.01 -0.98 -0.25; Si -2.80 0.84 -1.38; N 1.17 -3.17 -0.13; C 2.86 1.63 1.01; H 2.13 2.40 1.25; Si -0.83 -0.88 -3.27; N -1.20 -0.53 3.26; Si 2.72 0.29 2.27; C -0.55 3.42 -0.89"}, "cell 2": {"from_its_crystal_eV": 1.92, "charge_correction_in_that_eV": 0.66, "film's_bonds_changed": {"broken": {"Si–N": 2, "Si–C": 1, "Si–H": 1}, "made": {"Si–C": 1, "N–H": 1}}, "neighbours_Å": "C 2.19, Si 2.29, Si 2.53", "guest's_Bader_charge_e": -0.29, "cell's_moment_μB": 0, "lowest_empty_level": {"over_the_film's_valence_edge_eV": 0.97, "share_on_the_guest": 0.25}, "atoms_within_3.6_Å_of_the_guest_xyz": "C 1.63 -1.27 0.75; Si -1.13 -1.56 1.24; H -1.95 1.14 0.66; H 0.26 0.29 2.39; Si 2.26 -0.76 -0.86; H -0.37 1.96 2.09; H 1.40 2.01 1.54; H -2.96 0.52 -0.68; C -2.84 1.32 0.05; Si 0.96 -3.04 0.78; N 0.95 0.28 3.15; N 0.11 -3.23 -0.76; N 0.78 0.14 -3.26; Si 2.18 -0.71 2.46; C -2.09 -0.83 2.54; N -2.40 -2.49 0.39; H 1.55 2.95 -1.15"}}}}, "doubts": ["Some of these results are doubtful; see the notes after them."], "notes_on_the_results": {"doubts": ["At charge −1 in cell 1, the guest binds to or undoes a flaw of the cell's own (C with 5 bonds, N with 2 bonds), which may hold some of the charge, and may be rarer in a real film.", "At charge −1 in cell 1, a site that was lower only by the film's own settling was passed over.", "At charge −1 in cell 1, the film ends 0.22 eV lower in r²SCAN once the guest is taken out again, and that gain isn't counted.", "At charge −1 in cell 2, the guest binds to or undoes a flaw of the cell's own (N with 4 bonds), which may hold some of the charge, and may be rarer in a real film.", "At charge 0 in cell 1, the guest binds to or undoes a flaw of the cell's own (C with 5 bonds, N with 2 bonds), which may hold some of the charge, and may be rarer in a real film.", "At charge 0 in cell 1, a site that was lower only by the film's own settling was passed over.", "At charge 0 in cell 1, the film ends 0.22 eV lower in r²SCAN once the guest is taken out again, and that gain isn't counted.", "At charge 0 in cell 2, the guest binds to or undoes a flaw of the cell's own (N with 4 bonds, Si with 5 bonds), which may hold some of the charge, and may be rarer in a real film.", "At charge +1 in cell 1, the guest binds to or undoes a flaw of the cell's own (N with 2 bonds), which may hold some of the charge, and may be rarer in a real film.", "At charge +1 in cell 2, the guest binds to or undoes a flaw of the cell's own (N with 4 bonds, Si with 5 bonds), which may hold some of the charge, and may be rarer in a real film.", "At charge +1 in cell 2, the charge may only just stay at the guest, as it didn't in the search's first look, which can have been at another site.", "At charge +2 in cell 1, the guest binds to or undoes a flaw of the cell's own (C with 5 bonds, N with 2 bonds), which may hold some of the charge, and may be rarer in a real film.", "At charge +2 in cell 1, the film ends 1.06 eV lower in r²SCAN once the guest is taken out again, and that gain isn't counted.", "At charge +2 in cell 2, the guest binds to or undoes a flaw of the cell's own (N with 4 bonds, Si with 5 bonds), which may hold some of the charge, and may be rarer in a real film."]}, "run_times": ["the guest's starting places, by geometry alone, 2 runs: 11 to 15 s each on 4 vCPUs (AMD EPYC 9755).", "relaxations with a learned potential, and not DFT, 16 runs (133 atoms): 3 to 23 s each on one shared H100.", "relaxations at each charge, in r²SCAN at the searches' cutoff, in our DFT code, 2 runs (133 atoms): 114 to 135 s each on one H100.", "relaxations at each charge, in r²SCAN at the searches' cutoff, in our DFT code, 9 runs (133 atoms): 83 to 682 s each on 4 vCPUs (AMD EPYC 9755).", "single points in r²SCAN, then r²SCAN+rVV10, then PBEsol, with the search for lower states, in our DFT code, 10 runs (132 to 133 atoms): 62 to 343 s each on 8 vCPUs (AMD EPYC, AMD EPYC 9755).", "single points in HSE06, then DD-PBE0, with the search for lower states, in our DFT code, 2 runs (132 atoms): 12 s each on one H200.", "relaxations of the film with the guest taken out, in r²SCAN at the searches' cutoff, in our DFT code, 8 runs (132 atoms): 91 to 423 s each on 4 vCPUs (AMD EPYC, AMD EPYC 9755, Intel Xeon).", "single points in r²SCAN, with the search for lower states, in our DFT code, 8 runs (132 atoms): 48 to 402 s each on 8 vCPUs (AMD EPYC 9755).", "single points in HSE06, then DD-PBE0, with the search for lower states, in our DFT code, 8 runs (133 atoms): 31 to 52 s each on one H100.", "the free atom in r²SCAN, in our DFT code (1 atoms): 465 s on 8 vCPUs (AMD EPYC).", "the free atom in r²SCAN+rVV10, in our DFT code (1 atoms): 400 s on 8 vCPUs (AMD EPYC).", "the free atom in PBEsol, in our DFT code (1 atoms): 123 s on 8 vCPUs (AMD EPYC).", "the free atom in HSE06, in our DFT code (1 atoms): 120 s on 8 vCPUs (AMD EPYC).", "the free atom in DD-PBE0, in our DFT code (1 atoms): 95 s on 8 vCPUs (AMD EPYC 9755).", "the guest's own crystal, relaxed in r²SCAN, in our DFT code (1 atoms): 10 s on 8 vCPUs (AMD EPYC).", "the guest's own crystal, relaxed in r²SCAN+rVV10, in our DFT code (1 atoms): 13 s on 8 vCPUs (AMD EPYC).", "the guest's own crystal, relaxed in PBEsol, in our DFT code (1 atoms): 11 s on 8 vCPUs (AMD EPYC)."]}